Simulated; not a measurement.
{"formula": "Zr4N3", "space_group": "C2/m", "property": "surface energy and work function", "of": {"face": "(0 0 1)", "termination": "Zr, with N at 0.67 Å, Zr at 1.38 Å and N at 2.03 Å beneath it as cut"}, "method": {"name": "r²SCAN on a slab", "program": "dft", "known_error": "In our r²SCAN tests, work functions were 0.2 eV too low on average and up to 0.7 (37 faces of 16 crystals), and five elements' mean surface energies within 21% of measurement; compounds' are untested."}, "notes": ["The surface stress is rough: in our test on one face of a metal, it went from 0.8 to 1.9 N/m with the mesh and the thickness.", "The cut breaks 39.8 Zr–Zr (3.15 to 3.45 Å) and 11.4 Zr–N (2.29 Å) bonds per nm², for the two new faces together.", "The slab is bare and stoichiometric. A learned potential (PET-OMat) chose its cut and starting positions, from which r²SCAN relaxed it. A reconstruction may have been missed, and no other thickness was tried."], "values": {"surface_energy_J_per_m2": 2.05, "work_function_eV": 3.37, "tensile_surface_stress_averaged_over_directions_N_per_m": 1.2, "outer_atoms_move_out_from_slab_middle_A": {"Zr": -0.15}}, "structure": {"cell": {"a": 10.785, "b": 3.262, "c": 5.615, "beta": 100.8}, "sites": [["Zr", "4i", 0.132, 0, 0.3681], ["Zr", "4i", 0.3735, 0, 0.1187], ["N", "2a", 0, 0, 0], ["N", "4i", 0.249, 0, 0.7534]], "relaxed_in": "r²SCAN", "starting_structure": "a calculated one from the Open Quantum Materials Database", "slab": {"atoms": 21, "thickness_A": 16.5, "surface_cell": {"a": 3.26, "b": 5.63, "gamma": 73.2}}}, "ground_state": {"method": "r²SCAN", "program": "dft", "energy_above_hull_meV_per_atom": 1, "magnetic_order": "none"}, "run_times": {"this_property": ["The learned potential PET-OMat, first guess at the structure, which DFT may not use (7 atoms): 8 s on 4 vCPUs (Intel Xeon).", "The learned potential PET-OMat, screening and relaxations of candidate slabs, 3 runs (at most 112 atoms): from 31 s (1 face) to 78 s (15 faces) on 16 vCPUs, summing to 2.7 min.", "r²SCAN relaxation in a fixed cell, 2 runs (cell with vacuum, 6 steps): 21 s (21 atoms, 84 k-points) and 22 s (35 atoms, 30 k-points) on 16 vCPUs (AMD EPYC).", "r²SCAN single point, 4 runs: from 54 s (7 atoms, 2,088 k-points) to 2.0 min (21 atoms, 170 k-points, cell with vacuum) on 4 vCPUs (Intel Xeon), summing to 5.7 min.", "r²SCAN relaxation in a fixed cell, 2 runs (cell with vacuum, 6 steps): 36 s (21 atoms, 84 k-points) and 73 s (42 atoms, 48 k-points) on 16 vCPUs (AMD EPYC).", "r²SCAN single point, 4 runs: from 28 s (7 atoms, 2,210 k-points) to 45 s (42 atoms, 85 k-points, cell with vacuum) on 16 vCPUs (AMD EPYC), summing to 2.6 min.", "Together these used 2.5 vCPU-hours.", "These runs were for 4 cuts of its faces together."]}}